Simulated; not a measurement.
{"series": "the passivants of one O vacancy (at O134, a vacancy of O) in a stack of amorphous Al₂O₃ on amorphous In₃GaZn₂O₈, by the passivant", "what_changes": "the passivant", "about": "These values are gathered from the members' own records, and the series may have further members that aren't given here. A pair of members is compared in the methods that have both. The methods disagree on it if two put it in opposite orders, each by more than any stated margin, and it's otherwise too close to tell if one is within that margin. Signs are counted likewise. A percentage is null where the mean size is within the margin. Agreement between methods doesn't show that they're right.", "quantities": [{"quantity": "the binding energy against the free atoms or radicals, in eV, with the Fermi level at mid-gap in amorphous In₃GaZn₂O₈", "methods_and_checks": ["Plane-wave PAW DFT, with waves that fade out about a cutoff of 510 eV and end at 561, the one k-point (¼, ¼, ¼) and 0.01 eV of Gaussian smearing. The meta-GGA r²SCAN and the screened hybrid HSE06 each relaxed all the atoms, at a fixed lattice. The learned potential PET-MAD proposed the forms. Each defect is in its lowest held charge, and a group such as OH is whole unless a note says otherwise. A layer's band edges are calculated apart, in the same functional on a k-mesh, and lined up by the potential at its inner atoms. They are the bulk material's, and lack a thin layer's confinement, though a monolayer's are those of the lone sheet. A crystal's have r²SCAN's shift from spin–orbit coupling, which nothing else has, and a glass's lie in the tails of its bands. Against 10 measured activation energies of H₂'s reaction with dangling bonds and of the H's loss, with zero-point terms, HSE06 was 0.35 eV off on average (16% of their size). That missed our marks, but beat predicting no change between like cases. The others' mean misses were: HISS 0.36 eV (17%), r²SCAN 0.39 eV (18%). At the Si and Ge of a channel, its barriers counted from H₂ in the gas were on average 0.33 eV too low (21%), and its energies to free an H atom 0.48 eV too high (18%). Some of the measured barriers count from H₂ dissolved in the oxide, which could move that first error by 0.1 eV (6%) either way. Those are all in Si, SiGe, SiC or SiO₂, and no other material's, passivant's or step's energy was checked. r²SCAN's anharmonic X–H stretches were on average 2.6% from 12 measured ones, some of them on free surfaces. That failed our check, as it did no better between like cases than predicting no change. Against 10 measured levels of dangling bonds at Si and SiC under SiO₂, HSE06 was 0.58 eV off on average (28% of the gap). That failed our check, as it did no better between like cases than predicting no change. On Si its +1/0 levels were on average 0.31 eV too low (28%), and its 0/−1 levels 0.13 eV too high (12%). On SiC those of a C adatom over a second-layer C, which may not be the measured centre, were 2.01 eV too high (62%). Against 46 measured levels of main-group defects in bulk crystals, placed in the middle of such stacks' channels, HSE06 gave a value for 43, and was 0.13 eV off on average (7% of the gap). That missed our marks, but beat predicting no change between like cases. Against 24 measured levels of transition metals placed likewise, HSE06 was 0.18 eV off on average (13% of the gap). That passed our check. Against 9 measured levels in insulators, which are less surely assigned, HSE06 gave a value for 7, and was 0.54 eV off on average (8% of the insulator's calculated gap), mostly too low. That missed our marks, but beat predicting no change between like cases. Against 36 measured valence offsets at insulators, HSE06 was 0.73 eV off on average (36% of their size), mostly too low. That missed our marks, but beat predicting no change between like cases. HSE06's isotropic hyperfine couplings were a median of 22% from 9 measured ones. That missed our marks, but beat predicting no change between like cases."], "members": [{"member": "2 F", "note": "At mid-gap HSE06 has the charge +2 when bare, and 0 with the passivant.", "HSE06": 5.6, "HISS": 5.58, "r²SCAN": 7.03}, {"member": "2 H", "note": "At mid-gap HSE06 has the charge +2 when bare, and +4 with the passivant. In HSE06's charge +4 the passivant has left the vacancy's neighbours, and bonds only to O112 and O78. That charge's energies and levels are those of the open vacancy with the passivant beside it. In HSE06's charge +3 the passivant has left the defect's own atoms, and bonds to O239.", "HSE06": 7.33, "HISS": 7.49, "r²SCAN": 6.61}, {"member": "Cl", "note": "At mid-gap HSE06 has the charge +2 when bare, and +1 with the passivant."}, {"member": "F", "note": "At mid-gap HSE06 has the charge +2 when bare, and +1 with the passivant.", "HSE06": 3.47, "HISS": 3.58, "r²SCAN": 4.19}, {"member": "H", "note": "At mid-gap HSE06 has the charge +2 when bare, and +3 with the passivant. In HSE06's charge +3 the passivant has left the vacancy's neighbours, and bonds only to O239. That charge's energies and levels are those of the open vacancy with the passivant beside it. With the passivant: In HSE06's charge +3 the stack has rebonded well beyond the defect, and an atom over 5 Å away has moved by over 1 Å. Its energy and levels include that rearrangement."}, {"member": "H and F", "note": "At mid-gap HSE06 has the charge +2 when bare, and +2 with the passivant.", "HSE06": 7.43, "HISS": 7.61, "r²SCAN": 7.81}, {"member": "N", "note": "At mid-gap HSE06 has the charge +2 when bare, and +4 with the passivant. In HSE06's charge +5 the passivant has left the vacancy's neighbours, and bonds only to O105 and O82. That charge's energies and levels are those of the open vacancy with the passivant beside it. In HSE06's charge +4 the passivant has left the vacancy's neighbours, and bonds only to O82 and O105. That charge's energies and levels are those of the open vacancy with the passivant beside it. With the passivant: In HSE06 these atoms have left their sites in the clean stack, by up to 2.0 Å: in charge +5 and +4, Al149. The energies and levels of such a charge include that rearrangement. With the passivant: In HSE06 the far atoms' potential fits the model of charge +5 poorly, so its correction is less sure."}, {"member": "NH", "note": "At mid-gap HSE06 has the charge +2 when bare, and 0 with the passivant. In HSE06's charge +6 the group has come apart, as H272 has left it. In HSE06's charge +6 the passivant has left the vacancy's neighbours, and bonds only to O112 and O84. That charge's energies and levels are those of the open vacancy with the passivant beside it. In HSE06's charge +5 the group has come apart, as H272 has left it. In HSE06's charge +5 the passivant has left the vacancy's neighbours, and bonds only to O112. That charge's energies and levels are those of the open vacancy with the passivant beside it. In HSE06's charge +4 the group has come apart, as H272 has left it. In HSE06's charge +3 the group has come apart, as H272 has left it. In HSE06's charge +2 the group has come apart, as H272 has left it. With the passivant: In HSE06 these atoms have left their sites in the clean stack, by up to 2.6 Å: in charge +6 and +5, Al179; in charge +4, N271 and Al179. The energies and levels of such a charge include that rearrangement. With the passivant: In HSE06 the far atoms' potential fits the model of charge +6 poorly, so its correction is less sure."}, {"member": "S", "note": "At mid-gap HSE06 has the charge +2 when bare, and +6 with the passivant. In HSE06's charge +6 the passivant has left the vacancy's neighbours, and bonds only to O84, O112 and O130. That charge's energies and levels are those of the open vacancy with the passivant beside it. In HSE06's charge +5 the passivant has left the vacancy's neighbours, and bonds only to O84 and O112. That charge's energies and levels are those of the open vacancy with the passivant beside it. In HSE06's charge +4 the passivant has left the vacancy's neighbours, and bonds only to O84 and O112. That charge's energies and levels are those of the open vacancy with the passivant beside it. With the passivant: In HSE06 these atoms have left their sites in the clean stack, by up to 1.5 Å: in charge +5, Zn59. The energies and levels of such a charge include that rearrangement. ", "r²SCAN": 1.09}]}, {"quantity": "the energy that passivation takes up, in eV, with atoms exchanged with their elements and the Fermi level at mid-gap in amorphous In₃GaZn₂O₈", "methods_and_checks": ["Plane-wave PAW DFT, with waves that fade out about a cutoff of 510 eV and end at 561, the one k-point (¼, ¼, ¼) and 0.01 eV of Gaussian smearing. The meta-GGA r²SCAN and the screened hybrid HSE06 each relaxed all the atoms, at a fixed lattice. The learned potential PET-MAD proposed the forms. Each defect is in its lowest held charge, and a group such as OH is whole unless a note says otherwise. A layer's band edges are calculated apart, in the same functional on a k-mesh, and lined up by the potential at its inner atoms. They are the bulk material's, and lack a thin layer's confinement, though a monolayer's are those of the lone sheet. A crystal's have r²SCAN's shift from spin–orbit coupling, which nothing else has, and a glass's lie in the tails of its bands. Against 10 measured activation energies of H₂'s reaction with dangling bonds and of the H's loss, with zero-point terms, HSE06 was 0.35 eV off on average (16% of their size). That missed our marks, but beat predicting no change between like cases. The others' mean misses were: HISS 0.36 eV (17%), r²SCAN 0.39 eV (18%). At the Si and Ge of a channel, its barriers counted from H₂ in the gas were on average 0.33 eV too low (21%), and its energies to free an H atom 0.48 eV too high (18%). Some of the measured barriers count from H₂ dissolved in the oxide, which could move that first error by 0.1 eV (6%) either way. Those are all in Si, SiGe, SiC or SiO₂, and no other material's, passivant's or step's energy was checked. r²SCAN's anharmonic X–H stretches were on average 2.6% from 12 measured ones, some of them on free surfaces. That failed our check, as it did no better between like cases than predicting no change. Against 10 measured levels of dangling bonds at Si and SiC under SiO₂, HSE06 was 0.58 eV off on average (28% of the gap). That failed our check, as it did no better between like cases than predicting no change. On Si its +1/0 levels were on average 0.31 eV too low (28%), and its 0/−1 levels 0.13 eV too high (12%). On SiC those of a C adatom over a second-layer C, which may not be the measured centre, were 2.01 eV too high (62%). Against 46 measured levels of main-group defects in bulk crystals, placed in the middle of such stacks' channels, HSE06 gave a value for 43, and was 0.13 eV off on average (7% of the gap). That missed our marks, but beat predicting no change between like cases. Against 24 measured levels of transition metals placed likewise, HSE06 was 0.18 eV off on average (13% of the gap). That passed our check. Against 9 measured levels in insulators, which are less surely assigned, HSE06 gave a value for 7, and was 0.54 eV off on average (8% of the insulator's calculated gap), mostly too low. That missed our marks, but beat predicting no change between like cases. Against 36 measured valence offsets at insulators, HSE06 was 0.73 eV off on average (36% of their size), mostly too low. That missed our marks, but beat predicting no change between like cases. HSE06's isotropic hyperfine couplings were a median of 22% from 9 measured ones. That missed our marks, but beat predicting no change between like cases."], "members": [{"member": "2 F", "note": "At mid-gap HSE06 has the charge +2 when bare, and 0 with the passivant.", "HSE06": -4.05, "HISS": -4.29, "r²SCAN": -5.32}, {"member": "2 H", "note": "At mid-gap HSE06 has the charge +2 when bare, and +4 with the passivant. In HSE06's charge +4 the passivant has left the vacancy's neighbours, and bonds only to O112 and O78. That charge's energies and levels are those of the open vacancy with the passivant beside it. In HSE06's charge +3 the passivant has left the defect's own atoms, and bonds to O239.", "HSE06": -2.8, "HISS": -2.97, "r²SCAN": -1.95}, {"member": "2 N in place of 2 O beside it", "note": "At mid-gap HSE06 has the charge +2 when bare, and +1 with the passivant.", "HSE06": 9.65, "HISS": 9.91, "r²SCAN": 9.22}, {"member": "Cl", "note": "At mid-gap HSE06 has the charge +2 when bare, and +1 with the passivant."}, {"member": "F", "note": "At mid-gap HSE06 has the charge +2 when bare, and +1 with the passivant.", "HSE06": -2.69, "HISS": -2.93, "r²SCAN": -3.33}, {"member": "H", "note": "At mid-gap HSE06 has the charge +2 when bare, and +3 with the passivant. In HSE06's charge +3 the passivant has left the vacancy's neighbours, and bonds only to O239. That charge's energies and levels are those of the open vacancy with the passivant beside it. With the passivant: In HSE06's charge +3 the stack has rebonded well beyond the defect, and an atom over 5 Å away has moved by over 1 Å. Its energy and levels include that rearrangement."}, {"member": "H and F", "note": "At mid-gap HSE06 has the charge +2 when bare, and +2 with the passivant.", "HSE06": -4.39, "HISS": -4.7, "r²SCAN": -4.62}, {"member": "N", "note": "At mid-gap HSE06 has the charge +2 when bare, and +4 with the passivant. In HSE06's charge +5 the passivant has left the vacancy's neighbours, and bonds only to O105 and O82. That charge's energies and levels are those of the open vacancy with the passivant beside it. In HSE06's charge +4 the passivant has left the vacancy's neighbours, and bonds only to O82 and O105. That charge's energies and levels are those of the open vacancy with the passivant beside it. With the passivant: In HSE06 these atoms have left their sites in the clean stack, by up to 2.0 Å: in charge +5 and +4, Al149. The energies and levels of such a charge include that rearrangement. With the passivant: In HSE06 the far atoms' potential fits the model of charge +5 poorly, so its correction is less sure.", "HSE06": 3.86, "HISS": 3.67, "r²SCAN": 3.91}, {"member": "NH", "note": "At mid-gap HSE06 has the charge +2 when bare, and 0 with the passivant. In HSE06's charge +6 the group has come apart, as H272 has left it. In HSE06's charge +6 the passivant has left the vacancy's neighbours, and bonds only to O112 and O84. That charge's energies and levels are those of the open vacancy with the passivant beside it. In HSE06's charge +5 the group has come apart, as H272 has left it. In HSE06's charge +5 the passivant has left the vacancy's neighbours, and bonds only to O112. That charge's energies and levels are those of the open vacancy with the passivant beside it. In HSE06's charge +4 the group has come apart, as H272 has left it. In HSE06's charge +3 the group has come apart, as H272 has left it. In HSE06's charge +2 the group has come apart, as H272 has left it. With the passivant: In HSE06 these atoms have left their sites in the clean stack, by up to 2.6 Å: in charge +6 and +5, Al179; in charge +4, N271 and Al179. The energies and levels of such a charge include that rearrangement. With the passivant: In HSE06 the far atoms' potential fits the model of charge +6 poorly, so its correction is less sure."}, {"member": "S", "note": "At mid-gap HSE06 has the charge +2 when bare, and +6 with the passivant. In HSE06's charge +6 the passivant has left the vacancy's neighbours, and bonds only to O84, O112 and O130. That charge's energies and levels are those of the open vacancy with the passivant beside it. In HSE06's charge +5 the passivant has left the vacancy's neighbours, and bonds only to O84 and O112. That charge's energies and levels are those of the open vacancy with the passivant beside it. In HSE06's charge +4 the passivant has left the vacancy's neighbours, and bonds only to O84 and O112. That charge's energies and levels are those of the open vacancy with the passivant beside it. With the passivant: In HSE06 these atoms have left their sites in the clean stack, by up to 1.5 Å: in charge +5, Zn59. The energies and levels of such a charge include that rearrangement. ", "r²SCAN": 1.86}]}, {"quantity": "the level +4/+3 with the passivant, in eV over the valence edge of amorphous In₃GaZn₂O₈", "methods_and_checks": ["Plane-wave PAW DFT, with waves that fade out about a cutoff of 510 eV and end at 561, the one k-point (¼, ¼, ¼) and 0.01 eV of Gaussian smearing. The meta-GGA r²SCAN and the screened hybrid HSE06 each relaxed all the atoms, at a fixed lattice. The learned potential PET-MAD proposed the forms. Each defect is in its lowest held charge, and a group such as OH is whole unless a note says otherwise. A layer's band edges are calculated apart, in the same functional on a k-mesh, and lined up by the potential at its inner atoms. They are the bulk material's, and lack a thin layer's confinement, though a monolayer's are those of the lone sheet. A crystal's have r²SCAN's shift from spin–orbit coupling, which nothing else has, and a glass's lie in the tails of its bands. Against 10 measured activation energies of H₂'s reaction with dangling bonds and of the H's loss, with zero-point terms, HSE06 was 0.35 eV off on average (16% of their size). That missed our marks, but beat predicting no change between like cases. The others' mean misses were: HISS 0.36 eV (17%), r²SCAN 0.39 eV (18%). At the Si and Ge of a channel, its barriers counted from H₂ in the gas were on average 0.33 eV too low (21%), and its energies to free an H atom 0.48 eV too high (18%). Some of the measured barriers count from H₂ dissolved in the oxide, which could move that first error by 0.1 eV (6%) either way. Those are all in Si, SiGe, SiC or SiO₂, and no other material's, passivant's or step's energy was checked. r²SCAN's anharmonic X–H stretches were on average 2.6% from 12 measured ones, some of them on free surfaces. That failed our check, as it did no better between like cases than predicting no change. Against 10 measured levels of dangling bonds at Si and SiC under SiO₂, HSE06 was 0.58 eV off on average (28% of the gap). That failed our check, as it did no better between like cases than predicting no change. On Si its +1/0 levels were on average 0.31 eV too low (28%), and its 0/−1 levels 0.13 eV too high (12%). On SiC those of a C adatom over a second-layer C, which may not be the measured centre, were 2.01 eV too high (62%). Against 46 measured levels of main-group defects in bulk crystals, placed in the middle of such stacks' channels, HSE06 gave a value for 43, and was 0.13 eV off on average (7% of the gap). That missed our marks, but beat predicting no change between like cases. Against 24 measured levels of transition metals placed likewise, HSE06 was 0.18 eV off on average (13% of the gap). That passed our check. Against 9 measured levels in insulators, which are less surely assigned, HSE06 gave a value for 7, and was 0.54 eV off on average (8% of the insulator's calculated gap), mostly too low. That missed our marks, but beat predicting no change between like cases. Against 36 measured valence offsets at insulators, HSE06 was 0.73 eV off on average (36% of their size), mostly too low. That missed our marks, but beat predicting no change between like cases. HSE06's isotropic hyperfine couplings were a median of 22% from 9 measured ones. That missed our marks, but beat predicting no change between like cases."], "members": [{"member": "2 H", "note": "In HSE06 these two charges are never the lowest together. In HSE06's charge +4 the passivant has left the vacancy's neighbours, and bonds only to O112 and O78. That charge's energies and levels are those of the open vacancy with the passivant beside it. In HSE06's charge +3 the passivant has left the defect's own atoms, and bonds to O239."}, {"member": "N", "note": "In HSE06 these two charges are never the lowest together. In HSE06's charge +5 the passivant has left the vacancy's neighbours, and bonds only to O105 and O82. That charge's energies and levels are those of the open vacancy with the passivant beside it. In HSE06's charge +4 the passivant has left the vacancy's neighbours, and bonds only to O82 and O105. That charge's energies and levels are those of the open vacancy with the passivant beside it. With the passivant: In HSE06 these atoms have left their sites in the clean stack, by up to 2.0 Å: in charge +5 and +4, Al149. The energies and levels of such a charge include that rearrangement. With the passivant: In HSE06 the far atoms' potential fits the model of charge +5 poorly, so its correction is less sure.", "HSE06": 1.34, "HISS": 1.85, "TASK": 0.51, "r²SCAN": 0.45}, {"member": "NH", "note": "In HSE06 these two charges are never the lowest together. In HSE06's charge +6 the group has come apart, as H272 has left it. In HSE06's charge +6 the passivant has left the vacancy's neighbours, and bonds only to O112 and O84. That charge's energies and levels are those of the open vacancy with the passivant beside it. In HSE06's charge +5 the group has come apart, as H272 has left it. In HSE06's charge +5 the passivant has left the vacancy's neighbours, and bonds only to O112. That charge's energies and levels are those of the open vacancy with the passivant beside it. In HSE06's charge +4 the group has come apart, as H272 has left it. In HSE06's charge +3 the group has come apart, as H272 has left it. In HSE06's charge +2 the group has come apart, as H272 has left it. With the passivant: In HSE06 these atoms have left their sites in the clean stack, by up to 2.6 Å: in charge +6 and +5, Al179; in charge +4, N271 and Al179. The energies and levels of such a charge include that rearrangement. With the passivant: In HSE06 the far atoms' potential fits the model of charge +6 poorly, so its correction is less sure.", "HSE06": 1.35, "HISS": 1.92, "r²SCAN": 0.24}, {"member": "S", "note": "In HSE06 these two charges are never the lowest together. In HSE06's charge +6 the passivant has left the vacancy's neighbours, and bonds only to O84, O112 and O130. That charge's energies and levels are those of the open vacancy with the passivant beside it. In HSE06's charge +5 the passivant has left the vacancy's neighbours, and bonds only to O84 and O112. That charge's energies and levels are those of the open vacancy with the passivant beside it. In HSE06's charge +4 the passivant has left the vacancy's neighbours, and bonds only to O84 and O112. That charge's energies and levels are those of the open vacancy with the passivant beside it. With the passivant: In HSE06 these atoms have left their sites in the clean stack, by up to 1.5 Å: in charge +5, Zn59. The energies and levels of such a charge include that rearrangement. ", "HSE06": 2.3, "HISS": 2.92}]}, {"quantity": "the level +4/+2 with the passivant, in eV over the valence edge of amorphous In₃GaZn₂O₈", "methods_and_checks": ["Plane-wave PAW DFT, with waves that fade out about a cutoff of 510 eV and end at 561, the one k-point (¼, ¼, ¼) and 0.01 eV of Gaussian smearing. The meta-GGA r²SCAN and the screened hybrid HSE06 each relaxed all the atoms, at a fixed lattice. The learned potential PET-MAD proposed the forms. Each defect is in its lowest held charge, and a group such as OH is whole unless a note says otherwise. A layer's band edges are calculated apart, in the same functional on a k-mesh, and lined up by the potential at its inner atoms. They are the bulk material's, and lack a thin layer's confinement, though a monolayer's are those of the lone sheet. A crystal's have r²SCAN's shift from spin–orbit coupling, which nothing else has, and a glass's lie in the tails of its bands. Against 10 measured activation energies of H₂'s reaction with dangling bonds and of the H's loss, with zero-point terms, HSE06 was 0.35 eV off on average (16% of their size). That missed our marks, but beat predicting no change between like cases. The others' mean misses were: HISS 0.36 eV (17%), r²SCAN 0.39 eV (18%). At the Si and Ge of a channel, its barriers counted from H₂ in the gas were on average 0.33 eV too low (21%), and its energies to free an H atom 0.48 eV too high (18%). Some of the measured barriers count from H₂ dissolved in the oxide, which could move that first error by 0.1 eV (6%) either way. Those are all in Si, SiGe, SiC or SiO₂, and no other material's, passivant's or step's energy was checked. r²SCAN's anharmonic X–H stretches were on average 2.6% from 12 measured ones, some of them on free surfaces. That failed our check, as it did no better between like cases than predicting no change. Against 10 measured levels of dangling bonds at Si and SiC under SiO₂, HSE06 was 0.58 eV off on average (28% of the gap). That failed our check, as it did no better between like cases than predicting no change. On Si its +1/0 levels were on average 0.31 eV too low (28%), and its 0/−1 levels 0.13 eV too high (12%). On SiC those of a C adatom over a second-layer C, which may not be the measured centre, were 2.01 eV too high (62%). Against 46 measured levels of main-group defects in bulk crystals, placed in the middle of such stacks' channels, HSE06 gave a value for 43, and was 0.13 eV off on average (7% of the gap). That missed our marks, but beat predicting no change between like cases. Against 24 measured levels of transition metals placed likewise, HSE06 was 0.18 eV off on average (13% of the gap). That passed our check. Against 9 measured levels in insulators, which are less surely assigned, HSE06 gave a value for 7, and was 0.54 eV off on average (8% of the insulator's calculated gap), mostly too low. That missed our marks, but beat predicting no change between like cases. Against 36 measured valence offsets at insulators, HSE06 was 0.73 eV off on average (36% of their size), mostly too low. That missed our marks, but beat predicting no change between like cases. HSE06's isotropic hyperfine couplings were a median of 22% from 9 measured ones. That missed our marks, but beat predicting no change between like cases."], "members": [{"member": "2 H", "note": "In HSE06's charge +4 the passivant has left the vacancy's neighbours, and bonds only to O112 and O78. That charge's energies and levels are those of the open vacancy with the passivant beside it. In HSE06's charge +3 the passivant has left the defect's own atoms, and bonds to O239.", "HSE06": 2.77, "HISS": 3.26, "TASK": 1.7, "r²SCAN": 1.78}, {"member": "N", "note": "In HSE06's charge +5 the passivant has left the vacancy's neighbours, and bonds only to O105 and O82. That charge's energies and levels are those of the open vacancy with the passivant beside it. In HSE06's charge +4 the passivant has left the vacancy's neighbours, and bonds only to O82 and O105. That charge's energies and levels are those of the open vacancy with the passivant beside it. With the passivant: In HSE06 these atoms have left their sites in the clean stack, by up to 2.0 Å: in charge +5 and +4, Al149. The energies and levels of such a charge include that rearrangement. With the passivant: In HSE06 the far atoms' potential fits the model of charge +5 poorly, so its correction is less sure.", "HSE06": 1.29, "HISS": 1.84, "TASK": 0.07, "r²SCAN": 0.28}, {"member": "S", "note": "In HSE06's charge +6 the passivant has left the vacancy's neighbours, and bonds only to O84, O112 and O130. That charge's energies and levels are those of the open vacancy with the passivant beside it. In HSE06's charge +5 the passivant has left the vacancy's neighbours, and bonds only to O84 and O112. That charge's energies and levels are those of the open vacancy with the passivant beside it. In HSE06's charge +4 the passivant has left the vacancy's neighbours, and bonds only to O84 and O112. That charge's energies and levels are those of the open vacancy with the passivant beside it. With the passivant: In HSE06 these atoms have left their sites in the clean stack, by up to 1.5 Å: in charge +5, Zn59. The energies and levels of such a charge include that rearrangement. ", "HSE06": 1.6, "HISS": 2.2, "TASK": 0.4, "r²SCAN": 0.6}], "agreement": {"margin": 0.05, "HISS against HSE06": {"on_each_member's_sign": {"agree": 3, "disagree": 0}, "on_each_pair's_order": {"agree": 3, "disagree": 0}, "mean_difference": 0.547, "mean_absolute_difference_as_percent_of_the_mean_size": 29.0, "mean_absolute_difference_in_changes_between_members_as_percent_of_their_mean_size": 7.4}, "TASK against HSE06": {"on_each_member's_sign": {"agree": 3, "disagree": 0}, "on_each_pair's_order": {"agree": 3, "disagree": 0}, "mean_difference": -1.16, "mean_absolute_difference_as_percent_of_the_mean_size": 61.7, "mean_absolute_difference_in_changes_between_members_as_percent_of_their_mean_size": 10.1}, "r²SCAN against HSE06": {"on_each_member's_sign": {"agree": 3, "disagree": 0}, "on_each_pair's_order": {"agree": 3, "disagree": 0}, "mean_difference": -1.0, "mean_absolute_difference_as_percent_of_the_mean_size": 53.0, "mean_absolute_difference_in_changes_between_members_as_percent_of_their_mean_size": 1.4}}}, {"quantity": "the level +3/+2 with the passivant, in eV over the valence edge of amorphous In₃GaZn₂O₈", "methods_and_checks": ["Plane-wave PAW DFT, with waves that fade out about a cutoff of 510 eV and end at 561, the one k-point (¼, ¼, ¼) and 0.01 eV of Gaussian smearing. The meta-GGA r²SCAN and the screened hybrid HSE06 each relaxed all the atoms, at a fixed lattice. The learned potential PET-MAD proposed the forms. Each defect is in its lowest held charge, and a group such as OH is whole unless a note says otherwise. A layer's band edges are calculated apart, in the same functional on a k-mesh, and lined up by the potential at its inner atoms. They are the bulk material's, and lack a thin layer's confinement, though a monolayer's are those of the lone sheet. A crystal's have r²SCAN's shift from spin–orbit coupling, which nothing else has, and a glass's lie in the tails of its bands. Against 10 measured activation energies of H₂'s reaction with dangling bonds and of the H's loss, with zero-point terms, HSE06 was 0.35 eV off on average (16% of their size). That missed our marks, but beat predicting no change between like cases. The others' mean misses were: HISS 0.36 eV (17%), r²SCAN 0.39 eV (18%). At the Si and Ge of a channel, its barriers counted from H₂ in the gas were on average 0.33 eV too low (21%), and its energies to free an H atom 0.48 eV too high (18%). Some of the measured barriers count from H₂ dissolved in the oxide, which could move that first error by 0.1 eV (6%) either way. Those are all in Si, SiGe, SiC or SiO₂, and no other material's, passivant's or step's energy was checked. r²SCAN's anharmonic X–H stretches were on average 2.6% from 12 measured ones, some of them on free surfaces. That failed our check, as it did no better between like cases than predicting no change. Against 10 measured levels of dangling bonds at Si and SiC under SiO₂, HSE06 was 0.58 eV off on average (28% of the gap). That failed our check, as it did no better between like cases than predicting no change. On Si its +1/0 levels were on average 0.31 eV too low (28%), and its 0/−1 levels 0.13 eV too high (12%). On SiC those of a C adatom over a second-layer C, which may not be the measured centre, were 2.01 eV too high (62%). Against 46 measured levels of main-group defects in bulk crystals, placed in the middle of such stacks' channels, HSE06 gave a value for 43, and was 0.13 eV off on average (7% of the gap). That missed our marks, but beat predicting no change between like cases. Against 24 measured levels of transition metals placed likewise, HSE06 was 0.18 eV off on average (13% of the gap). That passed our check. Against 9 measured levels in insulators, which are less surely assigned, HSE06 gave a value for 7, and was 0.54 eV off on average (8% of the insulator's calculated gap), mostly too low. That missed our marks, but beat predicting no change between like cases. Against 36 measured valence offsets at insulators, HSE06 was 0.73 eV off on average (36% of their size), mostly too low. That missed our marks, but beat predicting no change between like cases. HSE06's isotropic hyperfine couplings were a median of 22% from 9 measured ones. That missed our marks, but beat predicting no change between like cases."], "members": [{"member": "2 H", "note": "In HSE06 these two charges are never the lowest together. In HSE06's charge +4 the passivant has left the vacancy's neighbours, and bonds only to O112 and O78. That charge's energies and levels are those of the open vacancy with the passivant beside it. In HSE06's charge +3 the passivant has left the defect's own atoms, and bonds to O239.", "HSE06": 0.63, "HISS": 1.13, "r²SCAN": -0.17}, {"member": "N", "note": "In HSE06 these two charges are never the lowest together. In HSE06's charge +5 the passivant has left the vacancy's neighbours, and bonds only to O105 and O82. That charge's energies and levels are those of the open vacancy with the passivant beside it. In HSE06's charge +4 the passivant has left the vacancy's neighbours, and bonds only to O82 and O105. That charge's energies and levels are those of the open vacancy with the passivant beside it. With the passivant: In HSE06 these atoms have left their sites in the clean stack, by up to 2.0 Å: in charge +5 and +4, Al149. The energies and levels of such a charge include that rearrangement. With the passivant: In HSE06 the far atoms' potential fits the model of charge +5 poorly, so its correction is less sure.", "HSE06": 1.24, "HISS": 1.83, "TASK": -0.37, "r²SCAN": 0.12}, {"member": "NH", "note": "In HSE06 these two charges are never the lowest together. In HSE06's charge +6 the group has come apart, as H272 has left it. In HSE06's charge +6 the passivant has left the vacancy's neighbours, and bonds only to O112 and O84. That charge's energies and levels are those of the open vacancy with the passivant beside it. In HSE06's charge +5 the group has come apart, as H272 has left it. In HSE06's charge +5 the passivant has left the vacancy's neighbours, and bonds only to O112. That charge's energies and levels are those of the open vacancy with the passivant beside it. In HSE06's charge +4 the group has come apart, as H272 has left it. In HSE06's charge +3 the group has come apart, as H272 has left it. In HSE06's charge +2 the group has come apart, as H272 has left it. With the passivant: In HSE06 these atoms have left their sites in the clean stack, by up to 2.6 Å: in charge +6 and +5, Al179; in charge +4, N271 and Al179. The energies and levels of such a charge include that rearrangement. With the passivant: In HSE06 the far atoms' potential fits the model of charge +6 poorly, so its correction is less sure.", "HSE06": 0.93, "HISS": 1.4, "TASK": 0.12, "r²SCAN": 0.11}, {"member": "S", "note": "In HSE06 these two charges are never the lowest together. In HSE06's charge +6 the passivant has left the vacancy's neighbours, and bonds only to O84, O112 and O130. That charge's energies and levels are those of the open vacancy with the passivant beside it. In HSE06's charge +5 the passivant has left the vacancy's neighbours, and bonds only to O84 and O112. That charge's energies and levels are those of the open vacancy with the passivant beside it. In HSE06's charge +4 the passivant has left the vacancy's neighbours, and bonds only to O84 and O112. That charge's energies and levels are those of the open vacancy with the passivant beside it. With the passivant: In HSE06 these atoms have left their sites in the clean stack, by up to 1.5 Å: in charge +5, Zn59. The energies and levels of such a charge include that rearrangement. ", "HSE06": 0.89, "HISS": 1.48, "TASK": -0.4, "r²SCAN": 0.0}]}, {"quantity": "the level +2/+1 with the passivant, in eV over the valence edge of amorphous In₃GaZn₂O₈", "methods_and_checks": ["Plane-wave PAW DFT, with waves that fade out about a cutoff of 510 eV and end at 561, the one k-point (¼, ¼, ¼) and 0.01 eV of Gaussian smearing. The meta-GGA r²SCAN and the screened hybrid HSE06 each relaxed all the atoms, at a fixed lattice. The learned potential PET-MAD proposed the forms. Each defect is in its lowest held charge, and a group such as OH is whole unless a note says otherwise. A layer's band edges are calculated apart, in the same functional on a k-mesh, and lined up by the potential at its inner atoms. They are the bulk material's, and lack a thin layer's confinement, though a monolayer's are those of the lone sheet. A crystal's have r²SCAN's shift from spin–orbit coupling, which nothing else has, and a glass's lie in the tails of its bands. Against 10 measured activation energies of H₂'s reaction with dangling bonds and of the H's loss, with zero-point terms, HSE06 was 0.35 eV off on average (16% of their size). That missed our marks, but beat predicting no change between like cases. The others' mean misses were: HISS 0.36 eV (17%), r²SCAN 0.39 eV (18%). At the Si and Ge of a channel, its barriers counted from H₂ in the gas were on average 0.33 eV too low (21%), and its energies to free an H atom 0.48 eV too high (18%). Some of the measured barriers count from H₂ dissolved in the oxide, which could move that first error by 0.1 eV (6%) either way. Those are all in Si, SiGe, SiC or SiO₂, and no other material's, passivant's or step's energy was checked. r²SCAN's anharmonic X–H stretches were on average 2.6% from 12 measured ones, some of them on free surfaces. That failed our check, as it did no better between like cases than predicting no change. Against 10 measured levels of dangling bonds at Si and SiC under SiO₂, HSE06 was 0.58 eV off on average (28% of the gap). That failed our check, as it did no better between like cases than predicting no change. On Si its +1/0 levels were on average 0.31 eV too low (28%), and its 0/−1 levels 0.13 eV too high (12%). On SiC those of a C adatom over a second-layer C, which may not be the measured centre, were 2.01 eV too high (62%). Against 46 measured levels of main-group defects in bulk crystals, placed in the middle of such stacks' channels, HSE06 gave a value for 43, and was 0.13 eV off on average (7% of the gap). That missed our marks, but beat predicting no change between like cases. Against 24 measured levels of transition metals placed likewise, HSE06 was 0.18 eV off on average (13% of the gap). That passed our check. Against 9 measured levels in insulators, which are less surely assigned, HSE06 gave a value for 7, and was 0.54 eV off on average (8% of the insulator's calculated gap), mostly too low. That missed our marks, but beat predicting no change between like cases. Against 36 measured valence offsets at insulators, HSE06 was 0.73 eV off on average (36% of their size), mostly too low. That missed our marks, but beat predicting no change between like cases. HSE06's isotropic hyperfine couplings were a median of 22% from 9 measured ones. That missed our marks, but beat predicting no change between like cases."], "members": [{"member": "2 N in place of 2 O beside it", "HSE06": 0.92, "HISS": 1.45, "TASK": -0.04, "r²SCAN": 0.08}, {"member": "N", "note": "In HSE06's charge +5 the passivant has left the vacancy's neighbours, and bonds only to O105 and O82. That charge's energies and levels are those of the open vacancy with the passivant beside it. In HSE06's charge +4 the passivant has left the vacancy's neighbours, and bonds only to O82 and O105. That charge's energies and levels are those of the open vacancy with the passivant beside it. With the passivant: In HSE06 these atoms have left their sites in the clean stack, by up to 2.0 Å: in charge +5 and +4, Al149. The energies and levels of such a charge include that rearrangement. With the passivant: In HSE06 the far atoms' potential fits the model of charge +5 poorly, so its correction is less sure.", "HSE06": 1.42, "HISS": 1.99}, {"member": "S", "note": "In HSE06 these two charges are never the lowest together. In HSE06's charge +6 the passivant has left the vacancy's neighbours, and bonds only to O84, O112 and O130. That charge's energies and levels are those of the open vacancy with the passivant beside it. In HSE06's charge +5 the passivant has left the vacancy's neighbours, and bonds only to O84 and O112. That charge's energies and levels are those of the open vacancy with the passivant beside it. In HSE06's charge +4 the passivant has left the vacancy's neighbours, and bonds only to O84 and O112. That charge's energies and levels are those of the open vacancy with the passivant beside it. With the passivant: In HSE06 these atoms have left their sites in the clean stack, by up to 1.5 Å: in charge +5, Zn59. The energies and levels of such a charge include that rearrangement. ", "HSE06": 2.15, "HISS": 2.62, "TASK": 1.06, "r²SCAN": 1.09}]}, {"quantity": "the level +1/0 with the passivant, in eV over the valence edge of amorphous In₃GaZn₂O₈", "methods_and_checks": ["Plane-wave PAW DFT, with waves that fade out about a cutoff of 510 eV and end at 561, the one k-point (¼, ¼, ¼) and 0.01 eV of Gaussian smearing. The meta-GGA r²SCAN and the screened hybrid HSE06 each relaxed all the atoms, at a fixed lattice. The learned potential PET-MAD proposed the forms. Each defect is in its lowest held charge, and a group such as OH is whole unless a note says otherwise. A layer's band edges are calculated apart, in the same functional on a k-mesh, and lined up by the potential at its inner atoms. They are the bulk material's, and lack a thin layer's confinement, though a monolayer's are those of the lone sheet. A crystal's have r²SCAN's shift from spin–orbit coupling, which nothing else has, and a glass's lie in the tails of its bands. Against 10 measured activation energies of H₂'s reaction with dangling bonds and of the H's loss, with zero-point terms, HSE06 was 0.35 eV off on average (16% of their size). That missed our marks, but beat predicting no change between like cases. The others' mean misses were: HISS 0.36 eV (17%), r²SCAN 0.39 eV (18%). At the Si and Ge of a channel, its barriers counted from H₂ in the gas were on average 0.33 eV too low (21%), and its energies to free an H atom 0.48 eV too high (18%). Some of the measured barriers count from H₂ dissolved in the oxide, which could move that first error by 0.1 eV (6%) either way. Those are all in Si, SiGe, SiC or SiO₂, and no other material's, passivant's or step's energy was checked. r²SCAN's anharmonic X–H stretches were on average 2.6% from 12 measured ones, some of them on free surfaces. That failed our check, as it did no better between like cases than predicting no change. Against 10 measured levels of dangling bonds at Si and SiC under SiO₂, HSE06 was 0.58 eV off on average (28% of the gap). That failed our check, as it did no better between like cases than predicting no change. On Si its +1/0 levels were on average 0.31 eV too low (28%), and its 0/−1 levels 0.13 eV too high (12%). On SiC those of a C adatom over a second-layer C, which may not be the measured centre, were 2.01 eV too high (62%). Against 46 measured levels of main-group defects in bulk crystals, placed in the middle of such stacks' channels, HSE06 gave a value for 43, and was 0.13 eV off on average (7% of the gap). That missed our marks, but beat predicting no change between like cases. Against 24 measured levels of transition metals placed likewise, HSE06 was 0.18 eV off on average (13% of the gap). That passed our check. Against 9 measured levels in insulators, which are less surely assigned, HSE06 gave a value for 7, and was 0.54 eV off on average (8% of the insulator's calculated gap), mostly too low. That missed our marks, but beat predicting no change between like cases. Against 36 measured valence offsets at insulators, HSE06 was 0.73 eV off on average (36% of their size), mostly too low. That missed our marks, but beat predicting no change between like cases. HSE06's isotropic hyperfine couplings were a median of 22% from 9 measured ones. That missed our marks, but beat predicting no change between like cases."], "members": [{"member": "2 N in place of 2 O beside it", "HSE06": 1.61, "HISS": 2.13, "TASK": 0.93, "r²SCAN": 0.91}, {"member": "N", "note": "In HSE06 these two charges are never the lowest together. In HSE06's charge +5 the passivant has left the vacancy's neighbours, and bonds only to O105 and O82. That charge's energies and levels are those of the open vacancy with the passivant beside it. In HSE06's charge +4 the passivant has left the vacancy's neighbours, and bonds only to O82 and O105. That charge's energies and levels are those of the open vacancy with the passivant beside it. With the passivant: In HSE06 these atoms have left their sites in the clean stack, by up to 2.0 Å: in charge +5 and +4, Al149. The energies and levels of such a charge include that rearrangement. With the passivant: In HSE06 the far atoms' potential fits the model of charge +5 poorly, so its correction is less sure.", "HSE06": 1.65, "HISS": 1.9, "TASK": 0.64, "r²SCAN": 0.63}, {"member": "S", "note": "In HSE06 these two charges are never the lowest together. In HSE06's charge +6 the passivant has left the vacancy's neighbours, and bonds only to O84, O112 and O130. That charge's energies and levels are those of the open vacancy with the passivant beside it. In HSE06's charge +5 the passivant has left the vacancy's neighbours, and bonds only to O84 and O112. That charge's energies and levels are those of the open vacancy with the passivant beside it. In HSE06's charge +4 the passivant has left the vacancy's neighbours, and bonds only to O84 and O112. That charge's energies and levels are those of the open vacancy with the passivant beside it. With the passivant: In HSE06 these atoms have left their sites in the clean stack, by up to 1.5 Å: in charge +5, Zn59. The energies and levels of such a charge include that rearrangement. ", "HSE06": 1.33, "HISS": 1.87, "TASK": 0.31, "r²SCAN": 0.63}], "agreement": {"margin": 0.05, "HISS against HSE06": {"on_each_member's_sign": {"agree": 3, "disagree": 0}, "on_each_pair's_order": {"agree": 1, "disagree": 0, "too_close_to_tell": 2}, "mean_difference": 0.437, "mean_absolute_difference_as_percent_of_the_mean_size": 28.5, "mean_absolute_difference_in_changes_between_members_as_percent_of_their_mean_size": 90.6}, "TASK against HSE06": {"on_each_member's_sign": {"agree": 3, "disagree": 0}, "on_each_pair's_order": {"agree": 2, "disagree": 0, "too_close_to_tell": 1}, "mean_difference": -0.903, "mean_absolute_difference_as_percent_of_the_mean_size": 59.0, "mean_absolute_difference_in_changes_between_members_as_percent_of_their_mean_size": 106.3}, "r²SCAN against HSE06": {"on_each_member's_sign": {"agree": 3, "disagree": 0}, "on_each_pair's_order": {"agree": 1, "disagree": 0, "too_close_to_tell": 2}, "mean_difference": -0.807, "mean_absolute_difference_as_percent_of_the_mean_size": 52.7, "mean_absolute_difference_in_changes_between_members_as_percent_of_their_mean_size": 100.0}}}, {"quantity": "the level +5/+4 with the passivant, in eV over the valence edge of amorphous In₃GaZn₂O₈", "methods_and_checks": ["Plane-wave PAW DFT, with waves that fade out about a cutoff of 510 eV and end at 561, the one k-point (¼, ¼, ¼) and 0.01 eV of Gaussian smearing. The meta-GGA r²SCAN and the screened hybrid HSE06 each relaxed all the atoms, at a fixed lattice. The learned potential PET-MAD proposed the forms. Each defect is in its lowest held charge, and a group such as OH is whole unless a note says otherwise. A layer's band edges are calculated apart, in the same functional on a k-mesh, and lined up by the potential at its inner atoms. They are the bulk material's, and lack a thin layer's confinement, though a monolayer's are those of the lone sheet. A crystal's have r²SCAN's shift from spin–orbit coupling, which nothing else has, and a glass's lie in the tails of its bands. Against 10 measured activation energies of H₂'s reaction with dangling bonds and of the H's loss, with zero-point terms, HSE06 was 0.35 eV off on average (16% of their size). That missed our marks, but beat predicting no change between like cases. The others' mean misses were: HISS 0.36 eV (17%), r²SCAN 0.39 eV (18%). At the Si and Ge of a channel, its barriers counted from H₂ in the gas were on average 0.33 eV too low (21%), and its energies to free an H atom 0.48 eV too high (18%). Some of the measured barriers count from H₂ dissolved in the oxide, which could move that first error by 0.1 eV (6%) either way. Those are all in Si, SiGe, SiC or SiO₂, and no other material's, passivant's or step's energy was checked. r²SCAN's anharmonic X–H stretches were on average 2.6% from 12 measured ones, some of them on free surfaces. That failed our check, as it did no better between like cases than predicting no change. Against 10 measured levels of dangling bonds at Si and SiC under SiO₂, HSE06 was 0.58 eV off on average (28% of the gap). That failed our check, as it did no better between like cases than predicting no change. On Si its +1/0 levels were on average 0.31 eV too low (28%), and its 0/−1 levels 0.13 eV too high (12%). On SiC those of a C adatom over a second-layer C, which may not be the measured centre, were 2.01 eV too high (62%). Against 46 measured levels of main-group defects in bulk crystals, placed in the middle of such stacks' channels, HSE06 gave a value for 43, and was 0.13 eV off on average (7% of the gap). That missed our marks, but beat predicting no change between like cases. Against 24 measured levels of transition metals placed likewise, HSE06 was 0.18 eV off on average (13% of the gap). That passed our check. Against 9 measured levels in insulators, which are less surely assigned, HSE06 gave a value for 7, and was 0.54 eV off on average (8% of the insulator's calculated gap), mostly too low. That missed our marks, but beat predicting no change between like cases. Against 36 measured valence offsets at insulators, HSE06 was 0.73 eV off on average (36% of their size), mostly too low. That missed our marks, but beat predicting no change between like cases. HSE06's isotropic hyperfine couplings were a median of 22% from 9 measured ones. That missed our marks, but beat predicting no change between like cases."], "members": [{"member": "N", "note": "In HSE06's charge +5 the passivant has left the vacancy's neighbours, and bonds only to O105 and O82. That charge's energies and levels are those of the open vacancy with the passivant beside it. In HSE06's charge +4 the passivant has left the vacancy's neighbours, and bonds only to O82 and O105. That charge's energies and levels are those of the open vacancy with the passivant beside it. With the passivant: In HSE06 these atoms have left their sites in the clean stack, by up to 2.0 Å: in charge +5 and +4, Al149. The energies and levels of such a charge include that rearrangement. With the passivant: In HSE06 the far atoms' potential fits the model of charge +5 poorly, so its correction is less sure.", "TASK": 0.08}, {"member": "NH", "note": "In HSE06's charge +6 the group has come apart, as H272 has left it. In HSE06's charge +6 the passivant has left the vacancy's neighbours, and bonds only to O112 and O84. That charge's energies and levels are those of the open vacancy with the passivant beside it. In HSE06's charge +5 the group has come apart, as H272 has left it. In HSE06's charge +5 the passivant has left the vacancy's neighbours, and bonds only to O112. That charge's energies and levels are those of the open vacancy with the passivant beside it. In HSE06's charge +4 the group has come apart, as H272 has left it. In HSE06's charge +3 the group has come apart, as H272 has left it. In HSE06's charge +2 the group has come apart, as H272 has left it. With the passivant: In HSE06 these atoms have left their sites in the clean stack, by up to 2.6 Å: in charge +6 and +5, Al179; in charge +4, N271 and Al179. The energies and levels of such a charge include that rearrangement. With the passivant: In HSE06 the far atoms' potential fits the model of charge +6 poorly, so its correction is less sure.", "TASK": 0.09, "r²SCAN": 0.09}, {"member": "S", "note": "In HSE06 these two charges are never the lowest together. In HSE06's charge +6 the passivant has left the vacancy's neighbours, and bonds only to O84, O112 and O130. That charge's energies and levels are those of the open vacancy with the passivant beside it. In HSE06's charge +5 the passivant has left the vacancy's neighbours, and bonds only to O84 and O112. That charge's energies and levels are those of the open vacancy with the passivant beside it. In HSE06's charge +4 the passivant has left the vacancy's neighbours, and bonds only to O84 and O112. That charge's energies and levels are those of the open vacancy with the passivant beside it. With the passivant: In HSE06 these atoms have left their sites in the clean stack, by up to 1.5 Å: in charge +5, Zn59. The energies and levels of such a charge include that rearrangement. ", "r²SCAN": 0.01}]}, {"quantity": "the level +6/+5 with the passivant, in eV over the valence edge of amorphous In₃GaZn₂O₈", "methods_and_checks": ["Plane-wave PAW DFT, with waves that fade out about a cutoff of 510 eV and end at 561, the one k-point (¼, ¼, ¼) and 0.01 eV of Gaussian smearing. The meta-GGA r²SCAN and the screened hybrid HSE06 each relaxed all the atoms, at a fixed lattice. The learned potential PET-MAD proposed the forms. Each defect is in its lowest held charge, and a group such as OH is whole unless a note says otherwise. A layer's band edges are calculated apart, in the same functional on a k-mesh, and lined up by the potential at its inner atoms. They are the bulk material's, and lack a thin layer's confinement, though a monolayer's are those of the lone sheet. A crystal's have r²SCAN's shift from spin–orbit coupling, which nothing else has, and a glass's lie in the tails of its bands. Against 10 measured activation energies of H₂'s reaction with dangling bonds and of the H's loss, with zero-point terms, HSE06 was 0.35 eV off on average (16% of their size). That missed our marks, but beat predicting no change between like cases. The others' mean misses were: HISS 0.36 eV (17%), r²SCAN 0.39 eV (18%). At the Si and Ge of a channel, its barriers counted from H₂ in the gas were on average 0.33 eV too low (21%), and its energies to free an H atom 0.48 eV too high (18%). Some of the measured barriers count from H₂ dissolved in the oxide, which could move that first error by 0.1 eV (6%) either way. Those are all in Si, SiGe, SiC or SiO₂, and no other material's, passivant's or step's energy was checked. r²SCAN's anharmonic X–H stretches were on average 2.6% from 12 measured ones, some of them on free surfaces. That failed our check, as it did no better between like cases than predicting no change. Against 10 measured levels of dangling bonds at Si and SiC under SiO₂, HSE06 was 0.58 eV off on average (28% of the gap). That failed our check, as it did no better between like cases than predicting no change. On Si its +1/0 levels were on average 0.31 eV too low (28%), and its 0/−1 levels 0.13 eV too high (12%). On SiC those of a C adatom over a second-layer C, which may not be the measured centre, were 2.01 eV too high (62%). Against 46 measured levels of main-group defects in bulk crystals, placed in the middle of such stacks' channels, HSE06 gave a value for 43, and was 0.13 eV off on average (7% of the gap). That missed our marks, but beat predicting no change between like cases. Against 24 measured levels of transition metals placed likewise, HSE06 was 0.18 eV off on average (13% of the gap). That passed our check. Against 9 measured levels in insulators, which are less surely assigned, HSE06 gave a value for 7, and was 0.54 eV off on average (8% of the insulator's calculated gap), mostly too low. That missed our marks, but beat predicting no change between like cases. Against 36 measured valence offsets at insulators, HSE06 was 0.73 eV off on average (36% of their size), mostly too low. That missed our marks, but beat predicting no change between like cases. HSE06's isotropic hyperfine couplings were a median of 22% from 9 measured ones. That missed our marks, but beat predicting no change between like cases."], "members": [{"member": "NH", "note": "In HSE06's charge +6 the group has come apart, as H272 has left it. In HSE06's charge +6 the passivant has left the vacancy's neighbours, and bonds only to O112 and O84. That charge's energies and levels are those of the open vacancy with the passivant beside it. In HSE06's charge +5 the group has come apart, as H272 has left it. In HSE06's charge +5 the passivant has left the vacancy's neighbours, and bonds only to O112. That charge's energies and levels are those of the open vacancy with the passivant beside it. In HSE06's charge +4 the group has come apart, as H272 has left it. In HSE06's charge +3 the group has come apart, as H272 has left it. In HSE06's charge +2 the group has come apart, as H272 has left it. With the passivant: In HSE06 these atoms have left their sites in the clean stack, by up to 2.6 Å: in charge +6 and +5, Al179; in charge +4, N271 and Al179. The energies and levels of such a charge include that rearrangement. With the passivant: In HSE06 the far atoms' potential fits the model of charge +6 poorly, so its correction is less sure.", "HSE06": 0.9, "r²SCAN": -0.1}, {"member": "S", "note": "In HSE06 these two charges are never the lowest together. In HSE06's charge +6 the passivant has left the vacancy's neighbours, and bonds only to O84, O112 and O130. That charge's energies and levels are those of the open vacancy with the passivant beside it. In HSE06's charge +5 the passivant has left the vacancy's neighbours, and bonds only to O84 and O112. That charge's energies and levels are those of the open vacancy with the passivant beside it. In HSE06's charge +4 the passivant has left the vacancy's neighbours, and bonds only to O84 and O112. That charge's energies and levels are those of the open vacancy with the passivant beside it. With the passivant: In HSE06 these atoms have left their sites in the clean stack, by up to 1.5 Å: in charge +5, Zn59. The energies and levels of such a charge include that rearrangement. ", "TASK": 0.8}]}, {"quantity": "the level +2/0 with the passivant, in eV over the valence edge of amorphous In₃GaZn₂O₈", "methods_and_checks": ["Plane-wave PAW DFT, with waves that fade out about a cutoff of 510 eV and end at 561, the one k-point (¼, ¼, ¼) and 0.01 eV of Gaussian smearing. The meta-GGA r²SCAN and the screened hybrid HSE06 each relaxed all the atoms, at a fixed lattice. The learned potential PET-MAD proposed the forms. Each defect is in its lowest held charge, and a group such as OH is whole unless a note says otherwise. A layer's band edges are calculated apart, in the same functional on a k-mesh, and lined up by the potential at its inner atoms. They are the bulk material's, and lack a thin layer's confinement, though a monolayer's are those of the lone sheet. A crystal's have r²SCAN's shift from spin–orbit coupling, which nothing else has, and a glass's lie in the tails of its bands. Against 10 measured activation energies of H₂'s reaction with dangling bonds and of the H's loss, with zero-point terms, HSE06 was 0.35 eV off on average (16% of their size). That missed our marks, but beat predicting no change between like cases. The others' mean misses were: HISS 0.36 eV (17%), r²SCAN 0.39 eV (18%). At the Si and Ge of a channel, its barriers counted from H₂ in the gas were on average 0.33 eV too low (21%), and its energies to free an H atom 0.48 eV too high (18%). Some of the measured barriers count from H₂ dissolved in the oxide, which could move that first error by 0.1 eV (6%) either way. Those are all in Si, SiGe, SiC or SiO₂, and no other material's, passivant's or step's energy was checked. r²SCAN's anharmonic X–H stretches were on average 2.6% from 12 measured ones, some of them on free surfaces. That failed our check, as it did no better between like cases than predicting no change. Against 10 measured levels of dangling bonds at Si and SiC under SiO₂, HSE06 was 0.58 eV off on average (28% of the gap). That failed our check, as it did no better between like cases than predicting no change. On Si its +1/0 levels were on average 0.31 eV too low (28%), and its 0/−1 levels 0.13 eV too high (12%). On SiC those of a C adatom over a second-layer C, which may not be the measured centre, were 2.01 eV too high (62%). Against 46 measured levels of main-group defects in bulk crystals, placed in the middle of such stacks' channels, HSE06 gave a value for 43, and was 0.13 eV off on average (7% of the gap). That missed our marks, but beat predicting no change between like cases. Against 24 measured levels of transition metals placed likewise, HSE06 was 0.18 eV off on average (13% of the gap). That passed our check. Against 9 measured levels in insulators, which are less surely assigned, HSE06 gave a value for 7, and was 0.54 eV off on average (8% of the insulator's calculated gap), mostly too low. That missed our marks, but beat predicting no change between like cases. Against 36 measured valence offsets at insulators, HSE06 was 0.73 eV off on average (36% of their size), mostly too low. That missed our marks, but beat predicting no change between like cases. HSE06's isotropic hyperfine couplings were a median of 22% from 9 measured ones. That missed our marks, but beat predicting no change between like cases."], "members": [{"member": "NH", "note": "In HSE06 these two charges are never the lowest together. In HSE06's charge +6 the group has come apart, as H272 has left it. In HSE06's charge +6 the passivant has left the vacancy's neighbours, and bonds only to O112 and O84. That charge's energies and levels are those of the open vacancy with the passivant beside it. In HSE06's charge +5 the group has come apart, as H272 has left it. In HSE06's charge +5 the passivant has left the vacancy's neighbours, and bonds only to O112. That charge's energies and levels are those of the open vacancy with the passivant beside it. In HSE06's charge +4 the group has come apart, as H272 has left it. In HSE06's charge +3 the group has come apart, as H272 has left it. In HSE06's charge +2 the group has come apart, as H272 has left it. With the passivant: In HSE06 these atoms have left their sites in the clean stack, by up to 2.6 Å: in charge +6 and +5, Al179; in charge +4, N271 and Al179. The energies and levels of such a charge include that rearrangement. With the passivant: In HSE06 the far atoms' potential fits the model of charge +6 poorly, so its correction is less sure.", "HSE06": 1.11}, {"member": "S", "note": "In HSE06's charge +6 the passivant has left the vacancy's neighbours, and bonds only to O84, O112 and O130. That charge's energies and levels are those of the open vacancy with the passivant beside it. In HSE06's charge +5 the passivant has left the vacancy's neighbours, and bonds only to O84 and O112. That charge's energies and levels are those of the open vacancy with the passivant beside it. In HSE06's charge +4 the passivant has left the vacancy's neighbours, and bonds only to O84 and O112. That charge's energies and levels are those of the open vacancy with the passivant beside it. With the passivant: In HSE06 these atoms have left their sites in the clean stack, by up to 1.5 Å: in charge +5, Zn59. The energies and levels of such a charge include that rearrangement. ", "HISS": 2.25, "TASK": 0.68}]}]}